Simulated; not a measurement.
{"formula": "K4ScPu3Te8", "space_group": "R-3m", "property": "relaxed structure and formation energy", "method": {"name": "r²SCAN+rVV10", "program": "dft", "known_error": "On compounds of Pa to Cm in our tests, with or without rVV10, it missed over 50 measured formation enthalpies by 0.07 to 0.08 eV per atom and 147 volumes by 2.2% on average."}, "notes": ["A learned potential took the relaxation's first steps, and DFT finished it. No distortion of lower symmetry was looked for, except any that an order of spins or orbitals brings, so the crystal may be unstable against one.", "The values with spin–orbit coupling rest on a further run, with no atom moved and the spins started along c. All the others leave it out. With Pa to Cm we haven't tested the coupling's effect on the formation energy against measurement, and it can differ much between functionals and between programs.", "The hull is built from a list of measured and predicted phases of these elements, in the same method. Most of those were relaxed by a learned potential and then loosely by DFT, which in a few left the potential's cell as it was.", "In our tests the cohesive energies of 22 transition metals missed by 0.4 eV per atom on average, and a compound carries its elements' errors in proportion.", "In our tests the cohesive energies of Th to Cm missed by up to 1 eV per atom.", "The density takes Pu's mass number as 244.", "A label such as K1 counts that element's sites, in the structure's order.", "The formation energy is relative to bcc K, hcp Sc (ferromagnetic in r²SCAN+rVV10, unlike the real metal; the moments lower that metal by about 40 meV per Sc atom), distorted δ-Pu (not its usual form, antiferromagnetic in r²SCAN+rVV10, unlike the real metal) and trigonal Te.", "Our list of phases has no other structure of this formula, so none was compared.", "A partly filled 5f shell has several states in r²SCAN, and a calculation can end in one that is up to 0.1 eV per atom above the lowest, with another gap and another ranking of the magnetic orders.", "The moments on plutonium are the spins alone, without the orbital moment, which opposes the spin and is usually as large or larger. The real moments on plutonium, and their order, may be quite different, or they may vanish. With five 5f electrons plutonium's real moment is about 1 μB at most, and with six it is zero, so a larger spin here doesn't mean a larger real moment.", "Plutonium has no stable isotope, so this crystal is radioactive.", "With moments on an open 5f shell, the gap in r²SCAN+rVV10 was typically one to two thirds of HSE06's in our tests, both without spin–orbit coupling, which may narrow them.", "r²SCAN+rVV10 can choose the wrong magnetic order, or give one to a crystal that really has none."], "caution": "Some of these results are doubtful; see the notes after them.", "values": {"formation_energy_eV_per_atom": -1.461, "energy_above_hull_meV_per_atom": 3, "cohesive_energy_eV_per_atom": 3.9, "band_gap_eV": 0.75, "density_g_per_cm3": 5.73, "volume_Å3_per_atom": 35.43, "magnetic_order": "ferromagnetic", "kind_of_order_is_decided_in_this_method": false, "net_moment_μB_per_formula_unit": 15.0, "formation_energy_with_spin_orbit_eV_per_atom": -1.44, "band_gap_with_spin_orbit_eV": 0.66, "dimensions_of_bonding": 3, "is_polar": false, "nearest_neighbours_Å": {"Sc–Te": 3.0, "Pu–Te": 3.14, "K–Te": 3.46}, "neighbours": {"K1": "6 Te at 3.59 Å [KTe₆ octahedron, angles 82 to 98°]", "K2": "6 Te (2 at 3.46 and 4 at 3.47 Å) [KTe₆ octahedron, angles 77 to 103°]", "Sc": "6 Te at 3.00 Å [ScTe₆ octahedron]", "Pu": "6 Te (2 at 3.14 and 4 at 3.15 Å) [PuTe₆ octahedron, angles 83 to 97°]", "Te1": "3 Pu at 3.14 Å and 3 K at 3.46 Å", "Te2": "1 Sc at 3.00 Å, 2 Pu at 3.15 Å and 3 K (2 at 3.47 and 1 at 3.59 Å)"}, "lowest_mixture_of_other_formulas": [{"formula": "KPuTe2", "space_group": "R-3m", "share_of_atoms": 0.75, "formation_energy_eV_per_atom": -1.457, "structure_is_from": "Alexandria"}, {"formula": "KScTe2", "space_group": "R-3m", "share_of_atoms": 0.25, "formation_energy_eV_per_atom": -1.485, "structure_is_by_analogy": true}], "energy_above_that_mixture_meV_per_atom": 3}, "structure": {"cell": {"a": 9.012, "c": 24.176}, "sites": [["K", "3a", 0, 0, 0], ["K", "9e", 0.5, 0, 0], ["Sc", "3b", 0, 0, 0.5], ["Pu", "9d", 0.5, 0, 0.5], ["Te", "6c", 0, 0, 0.2392], ["Te", "18h", 0.1593, 0.8407, 0.5694]], "relaxed_in": "r²SCAN+rVV10", "before_relaxation": {"source": "a calculated one from the Alexandria database", "space_group": "R-3m", "cell": {"a": 9.023, "c": 24.536}, "sites": [["K", "3a", 0, 0, 0], ["K", "9e", 0.5, 0, 0], ["Sc", "3b", 0, 0, 0.5], ["Pu", "9d", 0.5, 0, 0.5], ["Te", "6c", 0, 0, 0.2368], ["Te", "18h", 0.16, 0.84, 0.5681]]}}, "notes_on_the_results": {"notes": ["Another state ties with parallel spins, which are shown by convention.", "Through its 6 Te, Sc shares edges with 6 Pu. Through its 6 Te, Pu shares edges with 2 Sc and 4 Pu. That count leaves out K.", "The magnetic order is undecided, since the lowest states are too close to rank with confidence.", "Whether the band gap is direct is left open, since the calculated cell is nearly 4 copies of a smaller one, whose bands it folds together.", "Spin–orbit coupling changes the gap by at most a third, and on average narrows the direct gaps by under a third of the least one, so the bands are taken not to be inverted by it.", "A run with spin–orbit coupling can settle in several states, so it was started both afresh and from the saved density of a run without the coupling. The start from the density gives the values with the coupling, since it ended 12 meV per Pu atom below the fresh start, which had a gap of 0.50 eV. These starts can't rule out a still lower state. Each run that read the density was on the DFT code, and its time includes a repeat of the run that saved it."]}, "run_times": {"relaxation_and_ground_state": ["The learned potential PET-OMat, first guess at the structure, which DFT may not use (16 atoms): 7 s on 4 vCPUs (Intel Xeon).", "r²SCAN+rVV10 single point (16 atoms, 16 k-points, spin-polarised): 1.9 min on 4 vCPUs (Intel Xeon).", "r²SCAN+rVV10 single point, 8 runs (spin-polarised): from 29 s (16 atoms, 50 k-points, light settings) to 19 min (32 atoms, 32 k-points, light settings) on 16 vCPUs, summing to 34 min.", "r²SCAN+rVV10 relaxation, 3 runs (spin-polarised): from 2.0 min (16 atoms, 4×4×4 k-mesh, 2 steps) to 6.0 min (16 atoms, 50 k-points, 7 steps) on 16 vCPUs (Intel Xeon), summing to 14 min.", "r²SCAN+rVV10 single point with band energies, 3 runs (16 atoms, spin-polarised): from 33 s (25 k-points, bands at 9 k-points) to 82 s (4×4×4 k-mesh, bands at 21 k-points) on 16 vCPUs (Intel Xeon), summing to 3.1 min.", "r²SCAN+rVV10+SOC single point with band energies, 2 runs (16 atoms, 25 k-points): 13 min (with a search for the band edges over many further k-points) and 17 min (bands at 9 k-points) on 16 vCPUs.", "r²SCAN+rVV10+SOC single point with band energies, 2 runs (16 atoms, 25 k-points): 21 min (bands at 9 k-points) and 77 min (with a search for the band edges over many further k-points) on 4 vCPUs (Intel Xeon).", "Together these used 28 vCPU-hours."]}}